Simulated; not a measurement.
{"formula": "BaV4O9", "space_group": "P2/c", "property": "a calculation that gave no result", "of": {"calculation": "the electrons' response", "settings": {"functional": "hse06"}}, "method": {"name": "the electrons' response in HSE06, for the crystal as relaxed in r²SCAN+U (U = 1 eV on V)", "program": "dft"}, "notes": ["The remaining notes are on the crystal's structure and ground state.", "r²SCAN+U can choose the wrong magnetic order, or give one to a crystal that really has none.", "A U can give moments to a compound with one d electron that really has none, as it does the metal SrVO₃, and VO₂, whose ions really pair."], "caution": "The crystal's structure or ground state is in some doubt; see the notes after the results.", "structure": {"cell": {"a": 7.769, "b": 4.975, "c": 9.345, "beta": 111.34}, "sites": [["Ba", "2e", 0, 0.172, 0.25], ["V", "4g", 0.3082, 0.262, 0.6537], ["V", "4g", 0.4315, 0.2489, 0.0495], ["O", "2f", 0.5, 0.4522, 0.25], ["O", "4g", 0.1092, 0.3613, 0.6532], ["O", "4g", 0.2375, 0.0855, 0.057], ["O", "4g", 0.3321, 0.4069, 0.4664], ["O", "4g", 0.418, 0.0804, 0.8545]], "relaxed_in": "r²SCAN+U (U = 1 eV on V)", "starting_structure": "a measured one from the Crystallography Open Database"}, "ground_state": {"method": "r²SCAN+U", "program": "dft", "energy_above_hull_meV_per_atom": 7, "magnetic_order": "antiferromagnetic"}, "notes_on_the_results": {"notes": ["It was stopped before it finished.", "The remaining notes are on the crystal's structure and ground state.", "Learned potentials relaxed some other structures of this formula and put them higher, and DFT didn't calculate them, so one may still be lower."]}, "run_times": {"this_calculation": ["HSE06 single point (56 atoms, 16 k-points, spin-polarised): 60 min on 16 vCPUs (AMD EPYC).", "HSE06 DFPT permittivity and Born charges with their ground state, unfinished (56 atoms, 16 k-points, spin-polarised): 12 h on 32 vCPUs (AMD EPYC).", "Together these used 387 vCPU-hours."]}}